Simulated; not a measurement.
{"formula": "YFe2O4", "space_group": "C2/m", "property": "magnetic ground state among collinear orders", "method": {"name": "r²SCAN+U (U = 2.5 eV on Fe)", "program": "dft", "known_error": "On oxides and halides with a U in our tests, it told rightly whether a magnet has a net moment or is an antiferromagnet in 158 of 184, missed measured ordered moments by 0.3 μB on average, and gave an order to 10 of 11 that really have none."}, "notes": ["The moments are spins alone, and a site's is that within a sphere whose radius is about 0.4 of its atom's shortest bond.", "A label such as O1 counts that element's sites, in the structure's order.", "A real form can lie above another if it is made at high pressure or temperature. DFT can also misrank two forms, as r²SCAN puts rutile above anatase, and hcp Co above bcc.", "With a U, an order of the d orbitals can distort a crystal far more than it really does."], "caution": "Some of these results are doubtful; see the notes after them.", "values": {"magnetic_order": "antiferromagnetic", "kind_of_order_is_decided_in_this_method": true, "net_moment_μB_per_formula_unit": 0.0, "site_moments_μB": {"Fe": [3.62, -3.62], "O1": [0.17, -0.17], "O2": [0.08, -0.08]}, "list_of_orders": [{"order": "spins opposed in 1/3 of the Fe–Fe pairs at 3.06 Å and 1/3 at 6.30 Å", "energy_meV_per_magnetic_atom": -9.3}, {"order": "the ground state's order (spins opposed in 1/3 of the Fe–Fe pairs at 3.06 Å and 2/3 at 6.30 Å)", "energy_meV_per_magnetic_atom": -4.8}, {"order": "spins opposed in none of the Fe–Fe pairs at 3.06 Å and all at 6.30 Å", "energy_meV_per_magnetic_atom": -1.1}, {"order": "parallel spins", "energy_meV_per_magnetic_atom": 0}, {"order": "spins opposed in all of the Fe–Fe pairs at 3.06 Å and all at 6.30 Å", "energy_meV_per_magnetic_atom": 15.8}]}, "structure": {"cell": {"a": 6.093, "b": 3.51, "c": 8.499, "beta": 103.59}, "sites": [["Y", "2a", 0, 0, 0], ["Fe", "4i", 0.2144, 0, 0.6389], ["O", "4i", 0.129, 0, 0.3845], ["O", "4i", 0.2923, 0, 0.8749]], "relaxed_in": "r²SCAN+U (U = 2.5 eV on Fe)", "starting_structure": "a calculated one from the Materials Project"}, "ground_state": {"method": "r²SCAN+U", "program": "dft", "energy_above_hull_meV_per_atom": 62}, "notes_on_the_results": {"notes": ["By their coarse meshes of k-points, the list's energies can be several meV off.", "The crystal's structure is within 0.1 Å of space group R-3m.", "The crystal's relaxation began in space group R-3m with 7 atoms in the primitive cell, and didn't keep that symmetry.", "Another structure of this formula, one from the Materials Project in space group P2_1/m, lies 27 meV per atom below the crystal.", "The lowest calculated mixture of competing phases rests on the fitted energy of Fe, with which that metal's compounds are usually off by 0.1 eV for each of its atoms, and seldom by over 0.3. Alloys and other metal-rich compounds of Fe are left out in r²SCAN+U, and one of them might lower the mixture.", "Spins are parallel out to 3.05 Å, and opposed in all of the Fe–Fe pairs at 3.08 Å and in 2/3 at 3.51 Å.", "This is the lowest state found from ten collinear starts. The list's distances and energies, per Fe, are from rougher runs with fewer k-points, on the structure relaxed from parallel spins. With the two compared states relaxed and with the full k-points, this state lies 8.6 meV per Fe below parallel spins. The order that is lowest in the list ends 0.9 meV per Fe above this one. The list leaves out further states, from +7.2 up.", "The electrons with a U may settle in several states, and this is the lowest that a search found in this cell. The orbitals with a U have less symmetry than the starting structure, and the atoms were free to follow. A run that starts from free atoms' orbitals, with high parallel spins, ends instead in another metallic state. Before DFT's relaxation, which may have begun from a structure that a learned potential had relaxed, that lies 40 meV per atom above the lowest state that a search of the orbitals finds.", "The crystal comes out as a metal with its U, which suits insulators: a U favours moments, and an order of charges or orbitals that would open a gap can be missed."]}}